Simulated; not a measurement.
{"formula": "ZrAuSn2", "space_group": "P4/mmm", "property": "optical response and colour of a metal", "method": {"name": "r²SCAN", "program": "dft", "known_error": "In our tests on 21 metals, its reflectance near 633 nm missed the measured one by 4 percentage points in the median, but by 19 to 28 in copper, TiN and AuAl₂, and in an earlier test by 38 in VN."}, "notes": ["The spectrum is that of independent particles, without local fields or spin–orbit coupling. The free electrons' damping isn't calculated, but taken as 0.1 eV. The transitions between bands are smeared by 0.1 eV, and their lifetimes, which would smooth peaks and dips, are left out.", "A reflectance is a flat surface's at normal incidence, and the colour is that of its mirror reflection in daylight. They and ε are means over polarisations. The film is free-standing and has that mean ε, and the sunlight is AM1.5G. The sphere is far smaller than the wavelength, and a value for a range is a mean over photon energy.", "r²SCAN puts the filled d bands of Au too high, so any transitions from them begin too low, in a true metal by some tenths of an eV.", "The lowest plasmon is taken as the first energy at which ε₁ rises through zero with an ε₂ under 2, or under 5 if that zero is sharp. The strongest peak of energy loss can lie far higher. Over 8 eV ε₁ often grazes zero, so the plasmon can be many eV wide, and another zero could have counted. Its energy hasn't been tested against measurement.", "The remaining notes are on the crystal's structure and ground state.", "r²SCAN puts grey tin, the reference for Sn, about 0.1 eV per atom too far below white tin, the metal (against the real difference in Mehl et al., arXiv:2010.07168). So a metal's formation energy can be about 0.1 eV too high for each Sn atom, as our fit to measured intermetallics also finds, with a wide scatter. That changes its energy above the hull only where elemental Sn is a competing phase."], "structure": {"cell": {"a": 4.578, "c": 4.056}, "sites": [["Zr", "1a", 0, 0, 0], ["Au", "1c", 0.5, 0.5, 0], ["Sn", "2e", 0, 0.5, 0.5]], "relaxed_in": "r²SCAN", "starting_structure": "a calculated one from the Alexandria database"}, "values": {"unscreened_plasma_energy_of_free_electrons_eV": 5.74, "least_unscreened_plasma_energy_over_polarisations_eV": 5.65, "polarisation_of_plasmon_and_onset": "none, as they are those of the mean ε", "lowest_plasmon_eV": 14.67, "interband_onset_eV": null, "reflectance_percent": {"450 nm": 58, "550 nm": 61, "633 nm": 58, "650 nm": 59}, "permittivity_at_633_nm": {"ε1": -2.8, "ε2": 23}, "interband_ε2": {"0.5 eV": 86, "0.75 eV": 63, "1 eV": 36, "1.25 eV": 28, "1.5 eV": 24, "2 eV": 23, "3 eV": 14, "5 eV": 9.0}, "plasmonic_quality_−ε1/ε2_at_633_nm": 0.12, "colour_CIELAB": {"L*": 82, "a*": -3, "b*": 2, "C*": 4}, "sunlight_absorbed_by_an_opaque_piece_percent": 34, "daylight_through_a_10_nm_film_percent": 18, "width_of_hyperbolic_range_eV": 0.0, "absorption_of_a_small_sphere_in_water_um2_per_um3": {"400 to 700 nm": 14, "700 to 1350 nm": 4.6}, "mean_interband_ε2_from_800_to_2500_nm": 45}, "ground_state": {"method": "r²SCAN", "program": "dft", "energy_above_hull_meV_per_atom": 129, "magnetic_order": "none"}, "notes_on_the_results": {"notes": ["The free electrons' plasma energy is 5.74 eV (5.8 across c and 5.7 along c). With the transitions between bands, the lowest plasmon lies at 14.67 eV, where the mean ε₁ rises through zero and ε₂, with the free electrons' part, is 0.74.", "The mean ε₂ of the transitions between bands is already over 1 at 0.3 eV, the lowest energy that is looked at, so no onset is given. A clear window, in which it stays under 1 just above the plasmon, is looked for only where the plasmon lies under 5 eV.", "At 633 nm, depending on the polarisation, it reflects 57% across c and 62% along c, a contrast of 5 points.", "The absorption of a small sphere of it in water has no strong, clear peak between 0.5 and 5 eV, but rises to 59 μm² per μm³ by 5 eV. The sphere's plasmon needs ε₁ near −3.5 and a small ε₂.", "From 3.97 eV to 4.20 eV, ε₁ is negative for one polarisation and positive for another. But to count as hyperbolic it has to be larger in size than ε₂ in both, and no such range is 0.05 eV wide. Within that stretch it comes nearest at 4.08 eV, where ε is −4.4 + 12i across c and 0.72 + 13i along c."]}, "run_times": {"this_property": ["r²SCAN single point with independent-particle optics (4 atoms, 686 k-points, 61 bands, k·p interpolation between the k-points): 54 s on 4 vCPUs (Intel Xeon)."]}}